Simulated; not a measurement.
{"formula": "YTiSn", "space_group": "P4/nmm", "property": "magnetic moments under pressure", "method": {"name": "r²SCAN, from cells of slightly less and more volume with the shape and atoms relaxed, at 0 K", "program": "dft", "known_error": "In our tests of r²SCAN on three strongly magnetic metals, the net moment's fall with pressure was within 12% of the measured one in two of them, but three times too small in YFe₂, and in 29 crystals whose d ln m/d ln V was 1 or more, another meta-GGA found no magnetic order in half, and typically differed by a factor of two in the rest."}, "notes": ["The values leave out spin–orbit coupling.", "The remaining notes are on the crystal's structure and ground state.", "r²SCAN can give a metal moments that are too large, or that the real one lacks, and can choose the wrong order."], "values": {"log_moment_slope_with_log_volume": 0.47, "hydrostatic_bulk_modulus_GPa": 80.5}, "structure": {"origin_choice": 2, "cell": {"a": 4.253, "c": 8.025}, "sites": [["Y", "2c", 0.25, 0.25, 0.3448], ["Ti", "2a", 0.75, 0.25, 0], ["Sn", "2c", 0.25, 0.25, 0.7526]], "relaxed_in": "r²SCAN", "starting_structure": "a guess, made by putting other elements into another crystal's structure, and relaxing or resizing it with learned potentials"}, "ground_state": {"method": "r²SCAN", "program": "dft", "energy_above_hull_meV_per_atom": 0, "magnetic_order": "ferromagnetic"}, "notes_on_the_results": {"notes": ["With 2% less and more volume (steps of 0.02 in ln V), and the shape and atoms relaxed, in the same magnetic order, the pressure changes by +1.68 and −1.54 GPa, which is a bulk modulus of 80.5 GPa. Each 1% of volume changes a by 0.35% and c by 0.31%.", "The integral of the spin density's size, which is 0.51 μB per atom, changes by −0.96% when squeezed and by +0.93% when stretched, so d ln m/d ln V is 0.47. The net moment changes by −0.010 and +0.011 μB per formula unit."]}, "run_times": {"this_property": ["r²SCAN relaxation in a fixed cell, 5 runs (6 atoms, 576 k-points, spin-polarised): from 9 s to 33 s (both of those: 3 steps) on 16 vCPUs, summing to 98 s."]}}